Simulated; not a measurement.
{"material": "Si₀.₄₃₇₅Ge₀.₅₆₂₅/Si₀.₇₅Ge₀.₂₅ on Si₀.₇₅Ge₀.₂₅(110)", "family": "junctions of silicon, germanium and tin", "design": {"substrate": "Si0.75Ge0.25", "face": "110", "first": "Si0.4375Ge0.5625", "second": "Si0.75Ge0.25"}, "junction": "Si₀.₄₃₇₅Ge₀.₅₆₂₅/Si₀.₇₅Ge₀.₂₅ on Si₀.₇₅Ge₀.₂₅(110)", "substrate": "Si0.75Ge0.25", "face": "110", "method": "VASP. Each layer is strained to the substrate's lattice and relaxed in r²SCAN+rVV10. Its band edges are HSE06's, plus the shift that spin–orbit coupling gives the valence edge in r²SCAN. A superlattice of the two, relaxed in r²SCAN, lines them up. An alloy's conduction edge is the centre of its lowest unfolded valley. Its valence edge comes from the centre of its cell's three top levels, split again by the standard three-band formula, with its parents' calculated splitting under this strain and the cell's own strength of spin–orbit coupling.", "check_against_measurements": {"summary": "Against 19 measured junctions on (001), the barrier for holes missed by 0.10 eV on average, which passed narrowly. Most were measured by only one laboratory each, 17 have pure silicon as one side, and only three differ in tin, by up to 10%. The four barriers for electrons all join silicon to alloys with at most 35% germanium, so those in germanium-rich or tin alloys are unchecked, as are junctions of germanium with its tin alloys, the (110) face and the gaps.", "properties": {"barrier for holes": {"bar": "met", "least_change_taken_as_resolved": "0.2 eV"}, "barrier for electrons": {"bar": "missed, with only four measured junctions against the six needed, though those were 0.05 eV off on average", "least_change_taken_as_resolved": "0.2 eV"}}}, "limits": "The atoms are at rest and the interfaces abrupt. Each layer is taken as coherent and uniform, whether or not it could be grown so. This method's gaps are mostly too small, by up to about 0.3 eV in cubic III–V compounds, 0.5 in cubic II–VI ones and 0.9 in ZnO, so it can close a narrow gap that is really open. Against the centre of the top levels in cells of 256 atoms, in r²SCAN without spin–orbit coupling, an alloy's valence edge was mostly within 0.04 eV, but up to 0.12 too low in alloys of very unlike anions, whose highest, partly localised level lay up to 0.18 above it. The small cell also mixes the valleys, so the conduction edge can lie 0.3 eV above the cell's lowest level, and is then uncertain by about 0.1.", "definition": "A barrier is the step in energy that a carrier meets in passing from the first layer into the second, as the mean of the superlattice's two interfaces. For electrons it is the second layer's conduction edge less the first's, and for holes the first layer's valence edge less the second's.", "barriers_eV": {"HSE06": {"electrons": -0.109, "holes": 0.315}, "HSE06 with spin–orbit coupling": {"electrons": -0.109, "holes": 0.329}}, "alignment_as_calculated": "of type II, with electrons in the second layer and holes in the first, whose edges lie 0.71 eV apart, though its smaller barrier is near enough to zero for the method's error to change the type", "first_layer": {"material": "Si0.4375Ge0.5625", "cell": "one special quasirandom structure of 32 atoms", "unstrained_a_by_Vegards_law_A": 5.555, "mean_strain_in_plane_percent": -1.24, "strain_along_growth_axis_percent": 0.38, "mean_tensile_stress_in_plane_GPa": -2.2, "mean_bond_lengths_A": {"Ge–Ge": 2.424, "Si–Ge": 2.384, "Si–Si": 2.345}, "band_gap_eV": {"HSE06": 0.868, "HSE06 with spin–orbit coupling": 0.815}, "HSE06_valleys_above_conduction_edge_eV": {"Δ": [0.12, 0.12, 0.0], "X": [0.24, 0.24, 0.08], "L": [0.63, 0.64, 0.43, 0.41], "Γ": [1.52]}, "splitting_of_top_two_valence_bands_from_its_parents_under_this_strain_eV": 0.08, "small_cells_own_highest_level_above_the_valence_edge_eV": -0.01, "structure_before_relaxing": {"cell_A": [[7.758, 0.0, 0.0], [0.0, 10.972, 0.0], [0.0, 0.0, 7.915]], "symbols": ["Si", "Ge", "Ge", "Si", "Ge", "Si", "Ge", "Si", "Si", "Si", "Ge", "Si", "Ge", "Si", "Ge", "Ge", "Ge", "Ge", "Si", "Si", "Ge", "Ge", "Si", "Ge", "Ge", "Ge", "Si", "Ge", "Ge", "Si", "Si", "Ge"], "positions_A": [[0.0, 0.0, 0.989], [0.0, 1.372, 2.968], [1.94, 2.743, 2.968], [1.94, 4.114, 0.989], [0.0, 0.0, 4.947], [0.0, 1.372, 6.926], [1.94, 2.743, 6.926], [1.94, 4.114, 4.947], [0.0, 5.486, 0.989], [0.0, 6.858, 2.968], [1.94, 8.229, 2.968], [1.94, 9.6, 0.989], [0.0, 5.486, 4.947], [0.0, 6.858, 6.926], [1.94, 8.229, 6.926], [1.94, 9.6, 4.947], [3.879, 0.0, 0.989], [3.879, 1.372, 2.968], [5.819, 2.743, 2.968], [5.819, 4.114, 0.989], [3.879, 0.0, 4.947], [3.879, 1.372, 6.926], [5.819, 2.743, 6.926], [5.819, 4.114, 4.947], [3.879, 5.486, 0.989], [3.879, 6.858, 2.968], [5.819, 8.229, 2.968], [5.819, 9.6, 0.989], [3.879, 5.486, 4.947], [3.879, 6.858, 6.926], [5.819, 8.229, 6.926], [5.819, 9.6, 4.947]]}, "structure_after_relaxing": {"cell_A": [[7.758, 0.0, 0.0], [0.0, 10.972, 0.0], [0.0, 0.0, 7.886]], "symbols": ["Si", "Ge", "Ge", "Si", "Ge", "Si", "Ge", "Si", "Si", "Si", "Ge", "Si", "Ge", "Si", "Ge", "Ge", "Ge", "Ge", "Si", "Si", "Ge", "Ge", "Si", "Ge", "Ge", "Ge", "Si", "Ge", "Ge", "Si", "Si", "Ge"], "positions_A": [[0.013, 0.006, 0.957], [-0.02, 1.37, 2.923], [1.932, 2.807, 2.952], [1.909, 4.152, 0.979], [-0.017, 0.033, 4.958], [-0.022, 1.371, 6.932], [1.9, 2.777, 6.907], [1.926, 4.129, 4.937], [-0.014, 5.491, 0.985], [-0.022, 6.835, 2.925], [1.9, 8.238, 2.918], [1.908, 9.617, 0.976], [0.013, 5.522, 4.928], [-0.021, 6.834, 6.931], [1.932, 8.207, 6.938], [1.928, 9.589, 4.936], [3.866, -0.021, 0.985], [3.902, 1.399, 2.945], [5.829, 2.773, 2.922], [5.852, 4.099, 0.98], [3.896, 0.005, 4.928], [3.901, 1.399, 6.912], [5.855, 2.748, 6.936], [5.832, 4.07, 4.935], [3.894, 5.464, 0.956], [3.899, 6.861, 2.945], [5.853, 8.207, 2.948], [5.853, 9.561, 0.978], [3.865, 5.493, 4.96], [3.901, 6.86, 6.913], [5.827, 8.182, 6.909], [5.832, 9.53, 4.935]]}}, "second_layer": {"material": "Si0.75Ge0.25", "cell": "one special quasirandom structure of 32 atoms", "unstrained_a_by_Vegards_law_A": 5.486, "mean_strain_in_plane_percent": 0.0, "strain_along_growth_axis_percent": -0.17, "mean_tensile_stress_in_plane_GPa": 0.2, "mean_bond_lengths_A": {"Ge–Ge": 2.43, "Si–Ge": 2.39, "Si–Si": 2.358}, "band_gap_eV": {"HSE06": 1.074, "HSE06 with spin–orbit coupling": 1.035}, "HSE06_valleys_above_conduction_edge_eV": {"Δ": [0.01, 0.01, 0.0], "X": [0.1, 0.13, 0.08], "L": [0.75, 0.77, 0.78, 0.79], "Γ": [2.07]}, "splitting_of_top_two_valence_bands_from_its_parents_under_this_strain_eV": 0.0, "small_cells_own_highest_level_above_the_valence_edge_eV": 0.007, "structure_before_relaxing": {"cell_A": [[7.758, 0.0, 0.0], [0.0, 10.972, 0.0], [0.0, 0.0, 7.758]], "symbols": ["Si", "Si", "Si", "Ge", "Si", "Si", "Si", "Si", "Ge", "Si", "Si", "Si", "Ge", "Si", "Si", "Si", "Si", "Si", "Si", "Si", "Si", "Ge", "Ge", "Si", "Ge", "Si", "Ge", "Si", "Si", "Ge", "Si", "Si"], "positions_A": [[0.0, 0.0, 0.97], [0.0, 1.372, 2.909], [1.94, 2.743, 2.909], [1.94, 4.114, 0.97], [0.0, 0.0, 4.849], [0.0, 1.372, 6.789], [1.94, 2.743, 6.789], [1.94, 4.114, 4.849], [0.0, 5.486, 0.97], [0.0, 6.858, 2.909], [1.94, 8.229, 2.909], [1.94, 9.6, 0.97], [0.0, 5.486, 4.849], [0.0, 6.858, 6.789], [1.94, 8.229, 6.789], [1.94, 9.6, 4.849], [3.879, 0.0, 0.97], [3.879, 1.372, 2.909], [5.819, 2.743, 2.909], [5.819, 4.114, 0.97], [3.879, 0.0, 4.849], [3.879, 1.372, 6.789], [5.819, 2.743, 6.789], [5.819, 4.114, 4.849], [3.879, 5.486, 0.97], [3.879, 6.858, 2.909], [5.819, 8.229, 2.909], [5.819, 9.6, 0.97], [3.879, 5.486, 4.849], [3.879, 6.858, 6.789], [5.819, 8.229, 6.789], [5.819, 9.6, 4.849]]}, "structure_after_relaxing": {"cell_A": [[7.758, 0.0, 0.0], [0.0, 10.972, 0.0], [0.0, 0.0, 7.745]], "symbols": ["Si", "Si", "Si", "Ge", "Si", "Si", "Si", "Si", "Ge", "Si", "Si", "Si", "Ge", "Si", "Si", "Si", "Si", "Si", "Si", "Si", "Si", "Ge", "Ge", "Si", "Ge", "Si", "Ge", "Si", "Si", "Ge", "Si", "Si"], "positions_A": [[0.008, 0.005, 0.972], [-0.003, 1.362, 2.912], [1.939, 2.7, 2.932], [1.931, 4.067, 0.971], [0.004, -0.0, 4.837], [0.023, 1.349, 6.769], [1.919, 2.726, 6.748], [1.955, 4.09, 4.836], [-0.018, 5.514, 0.972], [0.024, 6.888, 2.909], [1.939, 8.237, 2.909], [1.937, 9.601, 0.978], [0.006, 5.492, 4.837], [-0.003, 6.904, 6.773], [1.92, 8.263, 6.774], [1.933, 9.606, 4.831], [3.873, -0.021, 0.992], [3.883, 1.355, 2.908], [5.82, 2.723, 2.909], [5.826, 4.097, 0.999], [3.877, -0.026, 4.817], [3.854, 1.341, 6.773], [5.84, 2.75, 6.773], [5.802, 4.117, 4.809], [3.896, 5.484, 0.994], [3.855, 6.866, 2.932], [5.819, 8.243, 2.913], [5.823, 9.627, 0.952], [3.872, 5.464, 4.817], [3.882, 6.883, 6.748], [5.839, 8.27, 6.771], [5.826, 9.631, 4.858]]}}, "superlattice_before_relaxing": {"cell_A": [[7.758, 0.0, 0.0], [0.0, 10.972, 0.0], [0.0, 0.0, 31.262]], "symbols": ["Si", "Ge", "Ge", "Si", "Ge", "Si", "Ge", "Si", "Si", "Si", "Ge", "Si", "Ge", "Si", "Ge", "Ge", "Ge", "Ge", "Si", "Si", "Ge", "Ge", "Si", "Ge", "Ge", "Ge", "Si", "Ge", "Ge", "Si", "Si", "Ge", "Si", "Ge", "Ge", "Si", "Ge", "Si", "Ge", "Si", "Si", "Si", "Ge", "Si", "Ge", "Si", "Ge", "Ge", "Ge", "Ge", "Si", "Si", "Ge", "Ge", "Si", "Ge", "Ge", "Ge", "Si", "Ge", "Ge", "Si", "Si", "Ge", "Si", "Si", "Si", "Ge", "Si", "Si", "Si", "Si", "Ge", "Si", "Si", "Si", "Ge", "Si", "Si", "Si", "Si", "Si", "Si", "Si", "Si", "Ge", "Ge", "Si", "Ge", "Si", "Ge", "Si", "Si", "Ge", "Si", "Si", "Si", "Si", "Si", "Ge", "Si", "Si", "Si", "Si", "Ge", "Si", "Si", "Si", "Ge", "Si", "Si", "Si", "Si", "Si", "Si", "Si", "Si", "Ge", "Ge", "Si", "Ge", "Si", "Ge", "Si", "Si", "Ge", "Si", "Si"], "positions_A": [[0.013, 0.006, 0.957], [7.739, 1.37, 2.923], [1.932, 2.807, 2.952], [1.909, 4.152, 0.979], [7.742, 0.033, 4.958], [7.737, 1.371, 6.932], [1.9, 2.777, 6.907], [1.926, 4.129, 4.937], [7.744, 5.491, 0.985], [7.736, 6.835, 2.925], [1.9, 8.238, 2.918], [1.908, 9.617, 0.976], [0.013, 5.522, 4.928], [7.737, 6.834, 6.931], [1.932, 8.207, 6.938], [1.928, 9.589, 4.936], [3.866, 10.951, 0.985], [3.902, 1.399, 2.945], [5.829, 2.773, 2.922], [5.852, 4.099, 0.98], [3.896, 0.005, 4.928], [3.901, 1.399, 6.912], [5.855, 2.748, 6.936], [5.832, 4.07, 4.935], [3.894, 5.464, 0.956], [3.899, 6.861, 2.945], [5.853, 8.207, 2.948], [5.853, 9.561, 0.978], [3.865, 5.493, 4.96], [3.901, 6.86, 6.913], [5.827, 8.182, 6.909], [5.832, 9.53, 4.935], [0.013, 0.006, 8.842], [7.739, 1.37, 10.809], [1.932, 2.807, 10.837], [1.909, 4.152, 8.864], [7.742, 0.033, 12.844], [7.737, 1.371, 14.818], [1.9, 2.777, 14.793], [1.926, 4.129, 12.823], [7.744, 5.491, 8.87], [7.736, 6.835, 10.81], [1.9, 8.238, 10.803], [1.908, 9.617, 8.861], [0.013, 5.522, 12.814], [7.737, 6.834, 14.817], [1.932, 8.207, 14.824], [1.928, 9.589, 12.821], [3.866, 10.951, 8.871], [3.902, 1.399, 10.83], [5.829, 2.773, 10.807], [5.852, 4.099, 8.865], [3.896, 0.005, 12.814], [3.901, 1.399, 14.797], [5.855, 2.748, 14.822], [5.832, 4.07, 12.82], [3.894, 5.464, 8.842], [3.899, 6.861, 10.831], [5.853, 8.207, 10.833], [5.853, 9.561, 8.864], [3.865, 5.493, 12.845], [3.901, 6.86, 14.799], [5.827, 8.182, 14.795], [5.832, 9.53, 12.82], [0.008, 0.005, 16.743], [7.756, 1.362, 18.683], [1.939, 2.7, 18.703], [1.931, 4.067, 16.742], [0.004, 10.972, 20.608], [0.023, 1.349, 22.54], [1.919, 2.726, 22.519], [1.955, 4.09, 20.607], [7.74, 5.514, 16.743], [0.024, 6.888, 18.68], [1.939, 8.237, 18.68], [1.937, 9.601, 16.75], [0.006, 5.492, 20.608], [7.755, 6.904, 22.544], [1.92, 8.263, 22.545], [1.933, 9.606, 20.602], [3.873, 10.951, 16.763], [3.883, 1.355, 18.679], [5.82, 2.723, 18.68], [5.826, 4.097, 16.77], [3.877, 10.946, 20.588], [3.854, 1.341, 22.545], [5.84, 2.75, 22.544], [5.802, 4.117, 20.58], [3.896, 5.484, 16.765], [3.855, 6.866, 18.704], [5.819, 8.243, 18.684], [5.823, 9.627, 16.723], [3.872, 5.464, 20.588], [3.882, 6.883, 22.519], [5.839, 8.27, 22.542], [5.826, 9.631, 20.629], [0.008, 0.005, 24.488], [7.756, 1.362, 26.428], [1.939, 2.7, 26.448], [1.931, 4.067, 24.487], [0.004, 10.972, 28.353], [0.023, 1.349, 30.285], [1.919, 2.726, 30.264], [1.955, 4.09, 28.352], [7.74, 5.514, 24.489], [0.024, 6.888, 26.425], [1.939, 8.237, 26.425], [1.937, 9.601, 24.495], [0.006, 5.492, 28.353], [7.755, 6.904, 30.289], [1.92, 8.263, 30.291], [1.933, 9.606, 28.348], [3.873, 10.951, 24.508], [3.883, 1.355, 26.424], [5.82, 2.723, 26.425], [5.826, 4.097, 24.516], [3.877, 10.946, 28.334], [3.854, 1.341, 30.29], [5.84, 2.75, 30.289], [5.802, 4.117, 28.325], [3.896, 5.484, 24.51], [3.855, 6.866, 26.449], [5.819, 8.243, 26.429], [5.823, 9.627, 24.469], [3.872, 5.464, 28.333], [3.882, 6.883, 30.264], [5.839, 8.27, 30.287], [5.826, 9.631, 28.375]]}, "superlattice_after_relaxing": {"cell_A": [[7.758, 0.0, 0.0], [0.0, 10.972, 0.0], [0.0, 0.0, 31.262]], "symbols": ["Si", "Ge", "Ge", "Si", "Ge", "Si", "Ge", "Si", "Si", "Si", "Ge", "Si", "Ge", "Si", "Ge", "Ge", "Ge", "Ge", "Si", "Si", "Ge", "Ge", "Si", "Ge", "Ge", "Ge", "Si", "Ge", "Ge", "Si", "Si", "Ge", "Si", "Ge", "Ge", "Si", "Ge", "Si", "Ge", "Si", "Si", "Si", "Ge", "Si", "Ge", "Si", "Ge", "Ge", "Ge", "Ge", "Si", "Si", "Ge", "Ge", "Si", "Ge", "Ge", "Ge", "Si", "Ge", "Ge", "Si", "Si", "Ge", "Si", "Si", "Si", "Ge", "Si", "Si", "Si", "Si", "Ge", "Si", "Si", "Si", "Ge", "Si", "Si", "Si", "Si", "Si", "Si", "Si", "Si", "Ge", "Ge", "Si", "Ge", "Si", "Ge", "Si", "Si", "Ge", "Si", "Si", "Si", "Si", "Si", "Ge", "Si", "Si", "Si", "Si", "Ge", "Si", "Si", "Si", "Ge", "Si", "Si", "Si", "Si", "Si", "Si", "Si", "Si", "Ge", "Ge", "Si", "Ge", "Si", "Ge", "Si", "Si", "Ge", "Si", "Si"], "positions_A": [[0.024, 0.012, 0.943], [7.741, 1.369, 2.916], [1.929, 2.81, 2.945], [1.901, 4.131, 0.954], [7.74, 0.034, 4.954], [7.736, 1.369, 6.931], [1.899, 2.775, 6.9], [1.926, 4.13, 4.932], [7.754, 5.51, 0.983], [7.739, 6.833, 2.93], [1.897, 8.238, 2.905], [1.904, 9.594, 0.942], [0.012, 5.521, 4.93], [7.736, 6.836, 6.928], [1.932, 8.21, 6.932], [1.928, 9.592, 4.925], [3.857, 10.944, 0.975], [3.9, 1.401, 2.932], [5.833, 2.776, 2.92], [5.856, 4.123, 0.996], [3.898, 0.008, 4.921], [3.901, 1.397, 6.91], [5.855, 2.747, 6.938], [5.832, 4.067, 4.938], [3.882, 5.457, 0.966], [3.896, 6.862, 2.946], [5.856, 8.206, 2.941], [5.859, 9.572, 0.979], [3.866, 5.493, 4.962], [3.901, 6.861, 6.915], [5.827, 8.183, 6.908], [5.832, 9.528, 4.93], [0.013, 0.007, 8.844], [7.739, 1.373, 10.812], [1.93, 2.815, 10.832], [1.907, 4.152, 8.854], [7.736, 0.031, 12.846], [7.731, 1.356, 14.829], [1.91, 2.734, 14.756], [1.927, 4.133, 12.822], [7.744, 5.49, 8.862], [7.736, 6.827, 10.801], [1.897, 8.234, 10.805], [1.906, 9.616, 8.862], [0.009, 5.529, 12.812], [7.731, 6.872, 14.793], [1.941, 8.222, 14.838], [1.928, 9.59, 12.824], [3.864, 10.952, 8.875], [3.901, 1.406, 10.835], [5.831, 2.778, 10.807], [5.852, 4.099, 8.863], [3.901, -0.001, 12.812], [3.906, 1.355, 14.822], [5.845, 2.737, 14.822], [5.831, 4.067, 12.826], [3.893, 5.462, 8.841], [3.898, 6.858, 10.833], [5.855, 8.199, 10.827], [5.853, 9.561, 8.864], [3.869, 5.497, 12.855], [3.907, 6.868, 14.81], [5.818, 8.225, 14.816], [5.831, 9.524, 12.809], [-0.002, -0.001, 16.757], [7.753, 1.362, 18.69], [1.942, 2.696, 18.71], [1.938, 4.089, 16.768], [0.006, 10.973, 20.613], [0.024, 1.349, 22.543], [1.918, 2.728, 22.526], [1.955, 4.088, 20.612], [7.729, 5.497, 16.743], [0.02, 6.889, 18.673], [1.94, 8.237, 18.69], [1.939, 9.623, 16.784], [0.007, 5.493, 20.605], [7.756, 6.903, 22.546], [1.919, 8.261, 22.551], [1.932, 9.602, 20.612], [3.88, 10.955, 16.776], [3.886, 1.353, 18.691], [5.818, 2.72, 18.681], [5.823, 4.072, 16.754], [3.875, 10.943, 20.595], [3.853, 1.342, 22.546], [5.841, 2.752, 22.542], [5.802, 4.119, 20.577], [3.911, 5.492, 16.753], [3.859, 6.866, 18.702], [5.818, 8.245, 18.691], [5.818, 9.616, 16.724], [3.871, 5.463, 20.585], [3.883, 6.883, 22.516], [5.841, 8.269, 22.543], [5.828, 9.634, 20.634], [0.008, 0.005, 24.487], [7.755, 1.358, 26.426], [1.94, 2.691, 26.454], [1.931, 4.067, 24.497], [0.008, 10.976, 28.352], [0.029, 1.362, 30.276], [1.908, 2.768, 30.298], [1.955, 4.086, 28.352], [7.739, 5.516, 24.497], [0.023, 6.896, 26.435], [1.94, 8.242, 26.423], [1.936, 9.601, 24.495], [0.01, 5.485, 28.354], [7.76, 6.869, 30.312], [1.909, 8.248, 30.275], [1.931, 9.605, 28.346], [3.873, 10.949, 24.505], [3.884, 1.348, 26.42], [5.819, 2.718, 26.426], [5.827, 4.095, 24.518], [3.873, 10.952, 28.336], [3.849, 1.384, 30.267], [5.852, 2.761, 30.29], [5.803, 4.119, 28.321], [3.898, 5.486, 24.51], [3.855, 6.87, 26.447], [5.818, 8.252, 26.434], [5.823, 9.627, 24.468], [3.868, 5.461, 28.323], [3.877, 6.878, 30.252], [5.849, 8.229, 30.266], [5.828, 9.637, 28.386]]}, "run_times": ["r²SCAN+rVV10 relaxation of a strained layer in VASP, 2 runs (32 atoms): 1,082 to 1,126 s each on 16 vCPUs (AMD EPYC, Intel Xeon).", "r²SCAN and HSE06 levels of a strained layer in VASP, 2 runs (32 atoms): 722 to 1,515 s each on 16 vCPUs (AMD EPYC, Intel Xeon).", "r²SCAN levels of a strained layer, without and with spin–orbit coupling, in VASP, 2 runs (32 atoms): 534 to 645 s each on 16 vCPUs (AMD EPYC, Intel Xeon).", "r²SCAN relaxation of the superlattice in VASP (128 atoms): 944 s on 60 vCPUs (AMD EPYC)."]}